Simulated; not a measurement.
{"formula": "La6Ru2IrAu", "space_group": "R3", "property": "plasma frequency and Fermi velocity", "method": {"name": "r²SCAN", "program": "The DFT code and BoltzTraP2 26.3.1", "known_error": "In our tests on 28 metals, its plasma frequencies missed the measured ones by 13% in the median and were mostly too high, most of all in the magnets Fe and FeSn, at 1.7 and 2.6 times the measured."}, "notes": ["BoltzTraP2 interpolated the bands from 336 irreducible k-points. The sums over the Fermi surface are at 300 K, without spin–orbit coupling. The plasma frequency is Drude's, unscreened. All electrons are taken to have one mean free path λ, which isn't calculated. Correlations that make electrons heavier are left out."], "values": {"plasma_frequency_eV": 2.12, "rms_fermi_velocity_1e5_m_per_s": 3.31, "resistivity_times_mean_free_path_1e-16_ohm_m2": 38.0, "lowest_plasma_frequency_eV": 1.98, "highest_plasma_frequency_eV": 2.38, "resistivity_times_mean_free_path_along_best_axis_1e-16_ohm_m2": 32.0, "resistivity_times_mean_free_path_along_worst_axis_1e-16_ohm_m2": 41.9}, "structure": {"cell": {"a": 7.275, "c": 19.998}, "sites": [["La", "9b", -0.0001, 0.6367, 0], ["La", "9b", 0.0126, 0.3442, 0.5054], ["Ru", "3a", 0, 0, 0.2553], ["Ru", "3a", 0, 0, 0.7602], ["Ir", "3a", 0, 0, 0.5827], ["Au", "3a", 0, 0, 0.0808]], "relaxed_in": "r²SCAN", "starting_structure": "a calculated one from the Alexandria database"}, "ground_state": {"method": "r²SCAN", "program": "dft", "energy_above_hull_meV_per_atom": 77, "magnetic_order": "none"}, "notes_on_the_results": {"notes": ["The plasma frequency is 1.98 eV in the ab plane and 2.38 along c, with a root mean square of 2.12. On their own k-mesh, these sums have 0.48 states per eV and atom at the Fermi level.", "The resistivity times λ is 41.9 × 10⁻¹⁶ Ω m² in the ab plane and 32.0 along c, with a harmonic mean of 38.0."]}, "run_times": {"this_property": ["r²SCAN single point with band energies, 5 runs (10 atoms, 196 k-points): from 20 s (bands at 56 k-points) to 62 s (bands at 320 k-points) on 16 vCPUs (AMD EPYC), summing to 4.1 min.", "BoltzTraP2, band interpolation and Boltzmann transport, 3 runs (10 atoms, 6 bands): from 3 s (56 irreducible k-points) to 4 s (336 irreducible k-points) on 4 vCPUs (AMD EPYC), summing to 10 s.", "Together these used 66 vCPU-minutes."]}}